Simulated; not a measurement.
{"formula": "Rb2Rh3S4", "space_group": "Fmmm", "property": "a calculation that gave no result", "of": {"calculation": "a fit to the energies of spin orders", "settings": {"transition": "Néel"}}, "method": {"name": "a fit to the energies of spin orders, for the crystal as relaxed in r²SCAN", "program": "The DFT code for the ground state"}, "notes": ["The remaining notes are on the crystal's structure and ground state.", "r²SCAN can choose the wrong magnetic order, or give one to a crystal that really has none."], "caution": "Some of these results are doubtful; see the notes after them.", "structure": {"cell": {"a": 6.011, "b": 10.294, "c": 13.989}, "sites": [["Rb", "8i", 0, 0, 0.342], ["Rh", "4a", 0, 0, 0], ["Rh", "8e", 0.25, 0.25, 0], ["S", "16m", 0, 0.1669, 0.1123]], "relaxed_in": "r²SCAN", "starting_structure": "a calculated one from the Alexandria database"}, "ground_state": {"method": "r²SCAN", "program": "dft", "energy_above_hull_meV_per_atom": 0, "magnetic_order": "antiferromagnetic", "kind_of_order_is_decided_in_this_method": false}, "notes_on_the_results": {"notes": ["Those differ slightly, which adds to the error of any difference between the runs, and can by itself fail a check.", "The calculation in r²SCAN gave no ordering temperature. The couplings were to be fitted to the energies of collinear orders. 15 runs were made, in cells of up to 18 atoms, of which 9 are left out, for moments that changed their sizes or directions. The k-meshes have 54 to 125 points. That leaves too few to fix the couplings, so there are no values. Spins that turn over or change size with their order don't follow a Heisenberg model.", "The remaining notes are on the crystal's structure and ground state.", "The magnetic order is undecided, since the lowest states are too close to rank with confidence.", "Calculated moments can open a gap as narrow as this crystal's in one that is really a metal, as r²SCAN's do in TaSe₂, though a real gap may also be wider.", "The ground state leaves out spin–orbit coupling, which is strong on Rh, and can change or remove the moments, and with them the order and any gap."]}, "run_times": {"this_calculation": ["r²SCAN single point, 9 runs (18 atoms, spin-polarised): from 7 s (75 k-points) to 28 s (60 k-points) on 16 vCPUs, summing to 2.3 min.", "r²SCAN single point, 9 runs (spin-polarised): from 11 s (9 atoms, 5×5×5 k-mesh) to 35 s (18 atoms, 54 k-points) on 4 vCPUs (AMD EPYC), summing to 3.0 min.", "r²SCAN single point, 2 runs (9 atoms, 5×5×5 k-mesh, spin-polarised): 20 to 30 s each on 4 vCPUs (AMD EPYC).", "Together these used 53 vCPU-minutes."]}}